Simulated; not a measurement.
{"material": "amorphous SiO₂/largely crystalline HfO₂ with an oxide layer of 50% Hg and 50% Lu", "family": "dipole layers between amorphous silica and largely crystalline hafnia", "design": {"dopant": "Lu", "codopant": "Hg", "share": 50}, "added_cations_1e14_per_cm2": {"Hg": 3.63, "Lu": 3.63}, "method": "Learned potentials made this structure. NEP89 quenched the two films, and PET-MAD relaxed them, and then, with every mass set to 25 u, melted the middle of the stack at 5000 K, held it at 3200 K for 4.5 ps, cooled it to 1400 K in 9 ps and then to 100 K, and relaxed it. r²SCAN at 500 eV (PAW, Γ point, dipole correction) then relaxed it for up to 12 steps, towards 0.12 eV/Å. Atoms tagged 0 stayed where the potentials put them, and those tagged 2 moved as one body. The undoped stacks' and crystalline oxides' values were calculated beforehand in the DFT code, with the same PAW files. A threshold shift is the vacuum step of a blank, which is the same stack with a layer of HfO₂, less this stack's.", "check_against_measurements": "This method missed its check: for six elements, differences between mean shifts were 0.32 V off, where 0.25 was allowed and predicting no change gives 0.44. That supports a large change's direction, and not its size. The other quantities are unchecked. No measured shift was compared for Hg. No measured shift was compared for Lu.", "limits": "There is no silicon channel, gate metal or fixed charge, and the layer was put at the interface by hand. The potentials have no explicit long-range electrostatics. PET-MAD's energies favour large dipoles more than r²SCAN's do, so it probably exaggerates differences between layers. The slab's free faces can set its gap. The melt's height is fixed by an assumed volume for each oxide, which the added thickness mostly repeats.", "note": "This is one small glass. Its step scatters from glass to glass by 0.6 to 1.2 V, depending on the layer, so only the mean of many is a prediction. A state's shares are as the DFT code divides it among the atoms, and another division would give other shares.", "zero_of_the_shifts": "The blank only adds HfO₂ to HfO₂, which should shift nothing, yet its vacuum step lies 0.26 ± 0.05 V from that of the stack with no layer, for an unknown cause. So the zero of these shifts is unsure by about that much, and those from the blank were mostly more negative than the measured ones.", "left_out_of_the_mean_because": "the gap was under 0.2 eV", "r2SCAN": {"vacuum_step_hafnia_less_silica_eV": -1.269, "slab_gap_eV": 0.062, "highest_filled_state_shares": {"Si": 0.0, "O": 0.9, "Hf": 0.03, "Lu": 0.03, "Hg": 0.03}, "lowest_empty_state_shares": {"Si": 0.0, "O": 0.93, "Hf": 0.03, "Lu": 0.01, "Hg": 0.02}, "threshold_shift_V": -1.036, "largest_force_left_eV_per_angstrom": 0.099, "dopants": {"Hg": {"effective_coordination_number": 1.52, "oxygen_bond_angstrom": 2.045, "share_of_its_oxygens_on_Si": 0.67, "share_of_its_oxygens_on_Hf": 0.33}, "Lu": {"effective_coordination_number": 4.65, "oxygen_bond_angstrom": 2.169, "share_of_its_oxygens_on_Si": 0.47, "share_of_its_oxygens_on_Hf": 0.53}}, "Si_O_Si_bridges": 42, "oxygens_on_one_Si": 12, "O_O_bonds": 0}, "structure_from_the_learned_potentials": {"cell_angstrom": [10.5, 10.5, 29.0], "elements": "Si O Si Si Si O O Si O O Si O O O O O Si O Si O O O O Si O Si Si O O O O Si O O O Si Si Si O O O Si Si Si Si O Si O O O O O O Si O O Si O O O O O O O O O Si O O Si O O Hf Hf O O O O Hf O Hf O O O O O O O Hf O O O O Hf Hf O O O Hf Hf O O Hf Hf O O O Hf O O O O O O O Hf Hf O Hf O O O O O O O O Hf O Hf O Hf Hf O O Hf O Hf O Hf O Hf Hf O Lu Lu O O Hg O O Hg O Lu O O Hg Lu O O Hg O", "tags": "000101000001100001110101011000110100001110110110101011000011010011101011212221211122111211212222122122212211221122212211112211121211211221221111111111111111111111", "positions_angstrom": [[4.517, 4.554, 6.142], [3.075, 4.313, 6.835], [4.161, 9.939, 6.159], [8.493, 7.735, 12.201], [8.043, 7.101, 6.224], [4.296, 0.419, 10.18], [4.951, 3.144, 5.485], [3.866, 0.668, 8.64], [1.1, 3.578, 8.502], [8.564, 9.489, 8.59], [5.426, 1.963, 6.502], [8.011, 0.771, 10.368], [3.955, 10.458, 16.748], [9.339, 2.092, 8.23], [1.422, 2.11, 6.394], [8.844, 5.83, 5.628], [1.598, 0.598, 6.975], [0.061, 1.102, 14.856], [9.357, 7.476, 15.023], [8.376, 8.91, 11.133], [9.036, 8.365, 6.286], [0.978, 5.019, 12.204], [6.899, 2.22, 7.068], [3.204, 3.918, 15.048], [2.257, 0.732, 8.454], [5.761, 6.917, 11.08], [8.946, 9.992, 10.074], [7.51, 6.721, 7.722], [4.508, 1.939, 7.856], [8.569, 0.456, 6.333], [6.087, 0.153, 12.173], [2.099, 9.333, 13.196], [5.689, 4.797, 7.248], [4.537, 6.122, 11.756], [2.621, 10.382, 5.939], [6.006, 6.187, 8.021], [9.541, 4.578, 6.343], [8.461, 1.982, 6.849], [5.349, 8.5, 10.801], [5.902, 6.196, 9.611], [0.382, 2.322, 12.425], [9.264, 9.726, 7.123], [4.848, 9.935, 11.369], [0.605, 6.495, 12.8], [1.624, 3.633, 6.949], [8.731, 0.838, 12.873], [10.36, 1.013, 13.275], [5.227, 0.574, 5.687], [8.737, 8.266, 13.719], [0.638, 4.596, 6.084], [8.334, 6.4, 15.565], [5.017, 7.252, 7.3], [2.526, 9.65, 14.706], [7.466, 1.103, 11.859], [9.304, 4.631, 7.977], [4.519, 5.859, 5.151], [5.155, 7.275, 5.674], [0.322, 10.137, 7.168], [9.869, 6.944, 11.828], [10.368, 8.208, 16.052], [6.736, 7.377, 5.29], [4.805, 4.09, 14.53], [4.384, 8.617, 5.252], [4.37, 9.854, 7.798], [1.722, 7.731, 12.834], [9.867, 3.699, 10.452], [10.286, 3.792, 12.065], [8.979, 3.137, 5.827], [9.156, 4.159, 13.14], [10.008, 3.449, 8.862], [2.632, 2.476, 14.664], [7.136, 6.853, 11.957], [3.63, 2.904, 22.329], [8.765, 1.078, 19.634], [8.873, 1.493, 21.844], [3.632, 1.532, 23.804], [1.883, 4.022, 22.027], [1.609, 10.306, 17.926], [0.131, 2.908, 22.324], [7.071, 2.649, 20.221], [1.75, 1.191, 19.62], [0.036, 6.406, 14.325], [5.378, 1.494, 21.843], [3.628, 6.792, 23.774], [0.121, 4.416, 16.454], [0.04, 0.058, 19.873], [0.258, 2.63, 20.198], [1.885, 9.279, 22.015], [5.43, 6.676, 19.644], [0.219, 7.938, 20.148], [7.13, 4.353, 23.848], [7.099, 5.379, 19.996], [3.627, 4.35, 23.849], [0.134, 8.162, 22.295], [5.378, 5.5, 23.413], [8.879, 4.019, 22.032], [0.838, 10.245, 12.743], [3.636, 9.588, 23.833], [8.883, 0.238, 23.421], [10.478, 9.015, 18.352], [5.378, 4.02, 22.037], [0.132, 4.352, 23.842], [7.133, 8.159, 22.299], [1.898, 6.54, 19.735], [0.13, 6.792, 23.767], [5.376, 6.747, 21.821], [3.612, 2.654, 20.152], [8.806, 6.532, 19.719], [5.388, 9.277, 22.018], [1.883, 6.752, 21.817], [5.838, 1.352, 14.887], [1.959, 5.103, 18.159], [7.128, 1.534, 23.805], [0.135, 9.59, 23.833], [0.132, 1.533, 23.794], [0.077, 3.895, 18.484], [3.634, 8.16, 22.297], [7.128, 6.792, 23.776], [7.211, 3.935, 18.586], [3.501, 7.994, 20.169], [5.044, 7.914, 18.111], [1.855, 7.719, 17.983], [8.874, 6.748, 21.818], [7.137, 9.589, 23.839], [3.681, 0.14, 19.589], [8.84, 5.051, 18.25], [6.245, 8.796, 15.47], [1.882, 5.5, 23.406], [3.603, 9.653, 12.43], [7.128, 2.906, 22.33], [0.159, 5.392, 19.911], [3.498, 9.122, 18.229], [8.88, 5.5, 23.408], [1.733, 2.442, 18.049], [7.096, 7.822, 20.245], [5.385, 0.238, 23.422], [1.886, 1.496, 21.842], [5.575, 2.778, 16.105], [8.883, 9.277, 22.016], [1.886, 0.238, 23.419], [3.65, 5.473, 20.007], [3.646, 3.992, 18.616], [5.411, 1.221, 19.79], [6.984, 0.127, 19.635], [8.921, 4.458, 15.255], [1.856, 0.969, 16.019], [5.511, 2.364, 18.111], [5.402, 4.973, 18.262], [2.918, 6.741, 10.52], [7.266, 3.677, 16.354], [9.001, 10.366, 17.903], [7.527, 9.492, 16.784], [0.024, 10.213, 10.122], [4.812, 10.053, 14.873], [8.902, 2.575, 18.344], [3.729, 3.616, 16.597], [1.214, 8.558, 9.893], [1.252, 6.22, 16.32], [8.99, 7.718, 18.21], [6.976, 2.624, 11.639], [5.798, 3.509, 12.913], [2.501, 5.331, 14.938]]}, "structure_after_r2SCAN": {"cell_angstrom": [10.5, 10.5, 29.0], "elements": "Si O Si Si Si O O Si O O Si O O O O O Si O Si O O O O Si O Si Si O O O O Si O O O Si Si Si O O O Si Si Si Si O Si O O O O O O Si O O Si O O O O O O O O O Si O O Si O O Hf Hf O O O O Hf O Hf O O O O O O O Hf O O O O Hf Hf O O O Hf Hf O O Hf Hf O O O Hf O O O O O O O Hf Hf O Hf O O O O O O O O Hf O Hf O Hf Hf O O Hf O Hf O Hf O Hf Hf O Lu Lu O O Hg O O Hg O Lu O O Hg Lu O O Hg O", "tags": "000101000001100001110101011000110100001110110110101011000011010011101011212221211122111211212222122122212211221122212211112211121211211221221111111111111111111111", "positions_angstrom": [[4.517, 4.554, 6.142], [3.075, 4.313, 6.835], [4.161, 9.939, 6.159], [8.274, 7.789, 12.149], [8.043, 7.101, 6.224], [4.216, 0.435, 10.197], [4.951, 3.144, 5.485], [3.866, 0.668, 8.64], [1.1, 3.578, 8.502], [8.564, 9.489, 8.59], [5.426, 1.963, 6.502], [7.805, 0.796, 10.32], [3.618, 10.539, 16.694], [9.339, 2.092, 8.23], [1.422, 2.11, 6.394], [8.844, 5.83, 5.628], [1.598, 0.598, 6.975], [-0.238, 1.115, 14.836], [9.008, 7.5, 14.952], [8.186, 8.959, 11.086], [9.036, 8.365, 6.286], [0.761, 5.052, 12.233], [6.899, 2.22, 7.068], [2.858, 3.979, 14.917], [2.257, 0.732, 8.454], [5.576, 6.899, 11.06], [8.812, 10.057, 10.069], [7.51, 6.721, 7.722], [4.508, 1.939, 7.856], [8.569, 0.456, 6.333], [5.916, 0.113, 12.192], [1.841, 9.359, 13.164], [5.689, 4.797, 7.248], [4.351, 6.07, 11.683], [2.621, 10.382, 5.939], [6.006, 6.187, 8.021], [9.541, 4.578, 6.343], [8.461, 1.982, 6.849], [5.113, 8.477, 10.834], [5.844, 6.214, 9.606], [0.183, 2.343, 12.44], [9.264, 9.726, 7.123], [4.666, 9.925, 11.389], [0.368, 6.536, 12.775], [1.624, 3.633, 6.949], [8.503, 0.868, 12.832], [10.112, 1.037, 13.242], [5.227, 0.574, 5.687], [8.472, 8.356, 13.672], [0.638, 4.596, 6.084], [7.949, 6.42, 15.409], [5.017, 7.252, 7.3], [2.207, 9.669, 14.695], [7.241, 1.105, 11.81], [9.304, 4.631, 7.977], [4.519, 5.859, 5.151], [5.155, 7.275, 5.674], [0.322, 10.137, 7.168], [9.646, 6.985, 11.801], [9.927, 8.199, 16.099], [6.736, 7.377, 5.29], [4.455, 4.103, 14.411], [4.384, 8.617, 5.252], [4.37, 9.854, 7.798], [1.497, 7.762, 12.817], [9.787, 3.705, 10.437], [10.105, 3.812, 12.054], [8.979, 3.137, 5.827], [8.92, 4.172, 13.073], [10.008, 3.449, 8.862], [2.282, 2.536, 14.548], [6.929, 6.888, 11.97], [3.19, 2.992, 22.234], [8.359, 1.2, 19.584], [8.433, 1.582, 21.749], [3.192, 1.62, 23.709], [1.443, 4.11, 21.932], [1.215, 10.383, 17.858], [-0.309, 2.996, 22.23], [6.649, 2.738, 20.106], [1.338, 1.268, 19.568], [-0.255, 6.509, 14.291], [4.938, 1.582, 21.748], [3.188, 6.88, 23.68], [-0.281, 4.49, 16.368], [-0.385, 0.128, 19.771], [-0.198, 2.684, 20.088], [1.445, 9.367, 21.92], [4.925, 6.701, 19.519], [-0.223, 7.995, 20.025], [6.69, 4.441, 23.753], [6.668, 5.478, 19.928], [3.187, 4.438, 23.755], [-0.306, 8.25, 22.201], [4.938, 5.588, 23.318], [8.439, 4.107, 21.938], [0.58, 10.264, 12.734], [3.196, 9.676, 23.739], [8.443, 0.326, 23.326], [10.096, 9.091, 18.272], [4.938, 4.108, 21.943], [-0.308, 4.44, 23.747], [6.693, 8.247, 22.205], [1.475, 6.6, 19.651], [-0.31, 6.88, 23.672], [4.936, 6.835, 21.726], [3.183, 2.704, 20.058], [8.4, 6.59, 19.632], [4.948, 9.365, 21.923], [1.443, 6.84, 21.722], [5.474, 1.347, 14.813], [1.544, 5.172, 18.074], [6.688, 1.622, 23.71], [-0.305, 9.678, 23.739], [-0.308, 1.621, 23.7], [-0.337, 3.965, 18.384], [3.194, 8.248, 22.202], [6.688, 6.88, 23.681], [6.758, 4.018, 18.461], [3.091, 8.039, 20.052], [4.607, 7.959, 17.987], [1.441, 7.802, 17.908], [8.434, 6.837, 21.723], [6.697, 9.677, 23.744], [3.269, 0.198, 19.519], [8.407, 5.152, 18.16], [5.866, 8.763, 15.469], [1.442, 5.588, 23.311], [3.382, 9.71, 12.452], [6.688, 2.994, 22.236], [-0.266, 5.457, 19.808], [3.07, 9.207, 18.153], [8.44, 5.588, 23.313], [1.358, 2.53, 17.986], [6.66, 7.871, 20.096], [4.945, 0.326, 23.327], [1.446, 1.584, 21.747], [5.166, 2.794, 15.999], [8.443, 9.365, 21.921], [1.446, 0.326, 23.325], [3.207, 5.5, 19.922], [3.202, 4.023, 18.507], [4.979, 1.303, 19.71], [6.584, 0.211, 19.6], [8.523, 4.46, 15.146], [1.539, 1.08, 15.968], [5.08, 2.451, 18.026], [4.956, 5.055, 18.174], [2.738, 6.802, 10.466], [6.835, 3.723, 16.28], [8.556, 10.453, 17.836], [7.138, 9.617, 16.686], [-0.124, 10.335, 10.185], [4.436, 10.065, 14.81], [8.483, 2.665, 18.236], [3.332, 3.684, 16.486], [1.064, 8.671, 9.896], [0.919, 6.266, 16.243], [8.456, 7.893, 18.168], [6.705, 2.61, 11.594], [5.476, 3.506, 12.804], [2.157, 5.396, 14.834]]}, "run_times": ["melt and quench of 2 cells with the learned potential PET-MAD, 64 runs (162 atoms): 2,402 to 5,779 s each on 4 vCPUs (AMD EPYC, Intel Xeon).", "r²SCAN relaxation, 122 runs (162 atoms): 155 to 1,559 s each on 16 vCPUs (AMD EPYC, Intel Xeon).", "HSE06 single point, 3 runs (162 atoms): 502 to 911 s each on 16 vCPUs (AMD EPYC, Intel Xeon)."]}